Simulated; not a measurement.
{"material": "amorphous Tm₀.₉La₀.₁O₁.₅ on Ga₂AsSb", "family": "amorphous insulators on silicon, germanium and other cubic channels", "design": {"channel": "Ga2AsSb", "host": "Tm", "guest": "La", "share": 0.1, "nitrogen": 0}, "what": "one periodic stack of amorphous Tm₀.₉La₀.₁O₁.₅ and Ga₂AsSb(001), with two interfaces", "formula": "Ga48La5Tm49As20O93Sb20", "method": "A stack is periodic, with two abrupt interfaces on Ga₂AsSb(001), and has no native oxide, interlayer, hydrogen or fixed charge. Both of the channel's faces end in Ga. The insulator has just enough extra anions to take the electrons of the faces' cut bonds. The channel is an unstrained, ordered cell of eight atoms, and not a random alloy. The insulator was melted and quenched between the faces by the learned potential PET-MAD, with every mass set to 25 u, under restraints that keep the channel whole, its back bonds free of anions, the anions apart and the film unpolarised. Then r²SCAN relaxed it for up to about eight steps at one k-point, with the channel's inner planes held, and lined up the two sides by the potentials at their atoms. The insulator's edges are medians over 6 cells of the glass alone, which PET-MAD quenched and r²SCAN relaxed. They are from PBE0 with 1/ε∞ of exact exchange, in one snapshot of PET-MAD's zero-point and 300 K vibrations. The channel's edges are HSE06's at r²SCAN's lattice, with the valence edge raised as spin–orbit coupling raises r²SCAN's. The code is our DFT code, but for the channel's lattice and spin–orbit shift and the glass's ε∞, which are VASP's.", "check_against_measurements": {"summary": "This method failed its check, against internal photoemission from one group on 12 channels and photoemission from seven groups on silicon. Between channels, a change in the insulator's conduction edge over the channel's valence edge was 0.68 eV off (root mean square), where 0.5 was allowed and predicting no change gives 0.70. A change of insulator was 0.69 eV off for electrons, against 0.64, and 0.87 for holes, against 0.92. Without silica, both were about twice as far off as predicting no change. Against internal photoemission, the conduction edges of insulators other than silica lay 0.5 eV too low on silicon, on average, and 0.5 eV too high on germanium. Barriers for holes were 0.7 eV too high on average, and Al₂O₃'s and HfO₂'s on silicon 0.9 to 2.3 eV too high. Nine of the alloy channels weren't compared, SiGe among them. The channel's gap, which the barrier for electrons subtracts, is unchecked, as are the density, the permittivity and the bonds.", "properties": {}}, "known_limit": "Where our DFT code holds a lanthanide's 4f shell in the core, it uses pslibrary's PAW files with an added f projector. That projector was set by agreement with VASP, so a repeat in VASP isn't wholly independent.", "caveats": ["The potential feels no long-range field, and it sets where the ions near the interface end up, and so the interface's dipole. Melting eight pairs again in r²SCAN moved their mean barriers by up to 0.7 eV, and the standard errors leave that out.", "A stack has a gap if r²SCAN gives it over 0.3 eV at its one k-point. The others are averaged in, and the mean is unsound if they are the majority.", "The learned potential treated Tm as Lu. DFT has Tm with its 4f shell in the core, so the edges leave out any 4f levels.", "By our own rule, a cell is partly crystallised if its cations' strongest Bragg peak is over half a perfect crystal's. Glassy ones have 0.15 to 0.4 of it, and some lie between.", "The hybrid's gaps of these glasses can miss those of real films by about 2 eV either way. Silica's is 9.9 eV against a measured 8.9 (Afanas'ev and Stesmans, 2000)."], "this_stack": {"electron_barrier_ev": 2.724, "hole_barrier_ev": 2.489, "r2scan_gap_at_one_k_point_ev": 1.255}, "mean_of_all_stacks": {"electron_barrier_ev": 2.437, "hole_barrier_ev": 2.782, "percent_with_a_gap": 100.0}, "partly_crystallised": false, "strongest_bragg_peak_of_the_cations": 0.205, "mean_atom_of_the_channel_faces": {"bonds_to_insulator_anions": 2.0, "bonds_to_insulator_cations": 0.062, "bonds_along_the_face": 0.0, "share_with_under_four_bonds": 0.0}, "largest_force_left_ev_angstrom": 0.108, "quench_ps": 13.8, "structure_from_learned_potential": {"lattice_angstrom": [[11.814, 0.0, 0.0], [0.0, 11.814, 0.0], [0.0, 0.0, 32.015]], "sites_fractional": [["Ga", 0.9746, 0.9683, 0.4592], ["Ga", 0.2835, 0.2965, 0.4702], ["Ga", 0.0581, 0.5291, 0.4658], ["Ga", 0.2407, 0.7553, 0.4499], ["Ga", 0.5578, 0.036, 0.4664], ["Ga", 0.693, 0.2824, 0.4623], ["Ga", 0.4763, 0.4928, 0.4562], ["Ga", 0.7668, 0.7874, 0.4628], ["As", 0.1405, 0.3824, 0.4189], ["Sb", 0.3783, 0.1265, 0.425], ["As", 0.116, 0.8815, 0.4106], ["Sb", 0.3793, 0.636, 0.4077], ["As", 0.6056, 0.387, 0.4083], ["Sb", 0.8694, 0.1479, 0.4238], ["As", 0.64, 0.8921, 0.4145], ["Sb", 0.8776, 0.6194, 0.4232], ["Ga", 0.0122, 0.2519, 0.3723], ["Ga", 0.2436, 0.0072, 0.3702], ["Ga", 0.0031, 0.7424, 0.3697], ["Ga", 0.2418, 0.5023, 0.3674], ["Ga", 0.4997, 0.2415, 0.3688], ["Ga", 0.7545, 0.016, 0.3694], ["Ga", 0.5232, 0.7628, 0.368], ["Ga", 0.7455, 0.5065, 0.3696], ["As", 0.125, 0.125, 0.3229], ["Sb", 0.375, 0.375, 0.3229], ["As", 0.125, 0.625, 0.3229], ["Sb", 0.375, 0.875, 0.3229], ["As", 0.625, 0.125, 0.3229], ["Sb", 0.875, 0.375, 0.3229], ["As", 0.625, 0.625, 0.3229], ["Sb", 0.875, 0.875, 0.3229], ["Ga", 0.0087, 0.0, 0.2767], ["Ga", 0.2413, 0.25, 0.2767], ["Ga", 0.0087, 0.5, 0.2767], ["Ga", 0.2413, 0.75, 0.2767], ["Ga", 0.5087, 0.0, 0.2767], ["Ga", 0.7413, 0.25, 0.2767], ["Ga", 0.5087, 0.5, 0.2767], ["Ga", 0.7413, 0.75, 0.2767], ["As", 0.125, 0.375, 0.2306], ["Sb", 0.375, 0.125, 0.2306], ["As", 0.125, 0.875, 0.2306], ["Sb", 0.375, 0.625, 0.2306], ["As", 0.625, 0.375, 0.2306], ["Sb", 0.875, 0.125, 0.2306], ["As", 0.625, 0.875, 0.2306], ["Sb", 0.875, 0.625, 0.2306], ["Ga", 0.0087, 0.25, 0.1845], ["Ga", 0.2413, 0.0, 0.1845], ["Ga", 0.0087, 0.75, 0.1845], ["Ga", 0.2413, 0.5, 0.1845], ["Ga", 0.5087, 0.25, 0.1845], ["Ga", 0.7413, 0.0, 0.1845], ["Ga", 0.5087, 0.75, 0.1845], ["Ga", 0.7413, 0.5, 0.1845], ["As", 0.125, 0.125, 0.1384], ["Sb", 0.375, 0.375, 0.1384], ["As", 0.125, 0.625, 0.1384], ["Sb", 0.375, 0.875, 0.1384], ["As", 0.625, 0.125, 0.1384], ["Sb", 0.875, 0.375, 0.1384], ["As", 0.625, 0.625, 0.1384], ["Sb", 0.875, 0.875, 0.1384], ["Ga", 0.0017, 0.0086, 0.0914], ["Ga", 0.2568, 0.233, 0.0925], ["Ga", 0.0105, 0.4981, 0.0916], ["Ga", 0.2408, 0.75, 0.0921], ["Ga", 0.5074, 0.0001, 0.0898], ["Ga", 0.7415, 0.2488, 0.0906], ["Ga", 0.5093, 0.5018, 0.0925], ["Ga", 0.7504, 0.7382, 0.0921], ["As", 0.1356, 0.3605, 0.0519], ["Sb", 0.387, 0.1231, 0.0367], ["As", 0.1195, 0.8762, 0.0493], ["Sb", 0.3782, 0.6262, 0.0435], ["As", 0.6228, 0.3785, 0.0461], ["Sb", 0.8769, 0.1354, 0.0394], ["As", 0.6268, 0.8559, 0.0469], ["Sb", 0.8808, 0.6175, 0.0407], ["Ga", 0.0554, 0.2395, 0.997], ["Ga", 0.2207, 0.0015, 0.001], ["Ga", 0.993, 0.7772, 0.9994], ["Ga", 0.2661, 0.4594, 0.0068], ["Ga", 0.498, 0.2921, 0.9923], ["Ga", 0.7623, 0.9614, 0.0061], ["Ga", 0.5428, 0.7155, 0.9952], ["Ga", 0.731, 0.4963, 0.9962], ["O", 0.1442, 0.4478, 0.8701], ["O", 0.1159, 0.8114, 0.7189], ["Tm", 0.0345, 0.7007, 0.6657], ["Tm", 0.241, 0.2251, 0.5874], ["Tm", 0.4938, 0.767, 0.5159], ["O", 0.362, 0.362, 0.594], ["O", 0.7416, 0.8213, 0.601], ["La", 0.8961, 0.7699, 0.5615], ["O", 0.2071, 0.6388, 0.6712], ["Tm", 0.6337, 0.9421, 0.5699], ["O", 0.2699, 0.9083, 0.9582], ["O", 0.2141, 0.9174, 0.6527], ["O", 0.0653, 0.1504, 0.5839], ["Tm", 0.6937, 0.557, 0.5289], ["O", 0.8502, 0.3874, 0.8633], ["O", 0.4954, 0.7633, 0.9417], ["O", 0.9571, 0.6304, 0.8781], ["O", 0.3051, 0.9619, 0.8419], ["Tm", 0.2783, 0.0095, 0.9036], ["O", 0.595, 0.5391, 0.5843], ["La", 0.9937, 0.5102, 0.9307], ["O", 0.8838, 0.1529, 0.914], ["Tm", 0.962, 0.0016, 0.8246], ["O", 0.539, 0.943, 0.5111], ["Tm", 0.0457, 0.3435, 0.8227], ["Tm", 0.426, 0.5583, 0.7094], ["O", 0.7781, 0.0035, 0.8023], ["O", 0.6863, 0.6289, 0.8537], ["O", 0.1111, 0.8372, 0.5555], ["O", 0.7782, 0.0561, 0.6889], ["O", 0.1361, 0.6648, 0.4753], ["O", 0.948, 0.5924, 0.7112], ["Tm", 0.2448, 0.1243, 0.8144], ["O", 0.0555, 0.7276, 0.9498], ["O", 0.6707, 0.1968, 0.7719], ["O", 0.4437, 0.6539, 0.8373], ["O", 0.894, 0.8001, 0.7075], ["Tm", 0.2165, 0.9439, 0.5225], ["O", 0.6913, 0.7385, 0.5105], ["Tm", 0.0678, 0.1633, 0.9072], ["Tm", 0.9149, 0.424, 0.7365], ["Tm", 0.2871, 0.79, 0.6941], ["O", 0.0755, 0.0296, 0.4971], ["Tm", 0.6611, 0.1281, 0.6459], ["O", 0.544, 0.1872, 0.6908], ["O", 0.6245, 0.5948, 0.9727], ["Tm", 0.5607, 0.9264, 0.9213], ["Tm", 0.6014, 0.076, 0.8153], ["O", 0.5472, 0.4378, 0.6811], ["Tm", 0.737, 0.3295, 0.8129], ["O", 0.0681, 0.608, 0.6013], ["O", 0.1808, 0.5155, 0.9626], ["Tm", 0.2296, 0.3677, 0.7315], ["Tm", 0.4289, 0.8426, 0.8125], ["Tm", 0.4437, 0.3085, 0.6512], ["O", 0.7636, 0.4868, 0.7768], ["O", 0.7567, 0.0707, 0.589], ["O", 0.9686, 0.8441, 0.6256], ["O", 0.2151, 0.2466, 0.5188], ["O", 0.3127, 0.8018, 0.5004], ["Tm", 0.7337, 0.827, 0.8269], ["O", 0.3429, 0.5658, 0.9078], ["O", 0.3716, 0.7681, 0.754], ["Tm", 0.766, 0.6648, 0.7163], ["O", 0.1198, 0.3609, 0.6099], ["O", 0.0597, 0.3155, 0.9455], ["Tm", 0.416, 0.0943, 0.7283], ["O", 0.6721, 0.8063, 0.6835], ["O", 0.5855, 0.6241, 0.7321], ["Tm", 0.762, 0.2844, 0.9141], ["O", 0.6437, 0.1531, 0.4895], ["Tm", 0.0466, 0.194, 0.5213], ["Tm", 0.1657, 0.6602, 0.5438], ["Tm", 0.8777, 0.9777, 0.9257], ["O", 0.3898, 0.3989, 0.4905], ["Tm", 0.3973, 0.3524, 0.8037], ["Tm", 0.6004, 0.3262, 0.7309], ["Tm", 0.0905, 0.9776, 0.6118], ["O", 0.5957, 0.7843, 0.7878], ["O", 0.8291, 0.7105, 0.787], ["O", 0.922, 0.3106, 0.5323], ["La", 0.7531, 0.2459, 0.5579], ["O", 0.8817, 0.8707, 0.489], ["O", 0.0346, 0.0801, 0.6646], ["Tm", 0.479, 0.2215, 0.8897], ["O", 0.4173, 0.9417, 0.6911], ["Tm", 0.5899, 0.5969, 0.7965], ["Tm", 0.2627, 0.3876, 0.9153], ["Tm", 0.0071, 0.2558, 0.6468], ["Tm", 0.9741, 0.4544, 0.5728], ["O", 0.3982, 0.2835, 0.7393], ["Tm", 0.7132, 0.4284, 0.6448], ["O", 0.5436, 0.0241, 0.6155], ["O", 0.6209, 0.2865, 0.6145], ["O", 0.89, 0.8861, 0.9834], ["O", 0.1254, 0.1088, 0.9749], ["O", 0.6951, 0.3862, 0.506], ["Tm", 0.8276, 0.1195, 0.7485], ["O", 0.502, 0.9839, 0.7707], ["O", 0.8512, 0.5819, 0.557], ["O", 0.264, 0.0322, 0.5751], ["O", 0.5152, 0.7954, 0.5781], ["O", 0.4306, 0.1757, 0.8238], ["O", 0.9842, 0.036, 0.7602], ["Tm", 0.2736, 0.5881, 0.8462], ["O", 0.0605, 0.9784, 0.8984], ["O", 0.0661, 0.1553, 0.8396], ["La", 0.5357, 0.5803, 0.9012], ["O", 0.519, 0.5823, 0.502], ["O", 0.2088, 0.3023, 0.7954], ["Tm", 0.5319, 0.822, 0.7248], ["O", 0.0329, 0.8395, 0.8144], ["O", 0.8062, 0.4293, 0.9526], ["O", 0.3257, 0.4996, 0.7677], ["O", 0.5819, 0.2806, 0.9435], ["O", 0.2452, 0.0724, 0.7504], ["O", 0.7059, 0.9859, 0.9518], ["O", 0.0029, 0.501, 0.7921], ["O", 0.5651, 0.4085, 0.7935], ["O", 0.768, 0.3432, 0.7012], ["Tm", 0.1092, 0.997, 0.7166], ["O", 0.6514, 0.2221, 0.8624], ["Tm", 0.3717, 0.9979, 0.6298], ["Tm", 0.2267, 0.5072, 0.6253], ["O", 0.5853, 0.9191, 0.857], ["O", 0.7433, 0.6004, 0.6551], ["Tm", 0.8168, 0.8967, 0.6607], ["O", 0.2543, 0.1918, 0.8949], ["O", 0.3655, 0.3678, 0.9748], ["O", 0.3262, 0.1655, 0.645], ["O", 0.0774, 0.5043, 0.5217], ["O", 0.2081, 0.7291, 0.8764], ["Tm", 0.6027, 0.7026, 0.6289], ["La", 0.2575, 0.7084, 0.9476], ["O", 0.0589, 0.3399, 0.7041], ["O", 0.4481, 0.0566, 0.9164], ["O", 0.4087, 0.3836, 0.8717], ["O", 0.8665, 0.3477, 0.6164], ["Tm", 0.8564, 0.565, 0.8296], ["O", 0.3098, 0.5874, 0.5708], ["O", 0.8958, 0.2766, 0.7818], ["Tm", 0.9947, 0.7365, 0.7611], ["Tm", 0.4389, 0.478, 0.5535], ["Tm", 0.038, 0.79, 0.879], ["O", 0.4492, 0.7056, 0.6704], ["O", 0.862, 0.8819, 0.8726], ["O", 0.317, 0.4302, 0.6765]]}, "structure_after_r2scan": {"lattice_angstrom": [[11.814, 0.0, 0.0], [0.0, 11.814, 0.0], [0.0, 0.0, 32.015]], "sites_fractional": [["Ga", 0.9674, 0.9678, 0.4584], ["Ga", 0.2771, 0.2935, 0.4704], ["Ga", 0.05, 0.5246, 0.4658], ["Ga", 0.232, 0.7524, 0.4498], ["Ga", 0.548, 0.0329, 0.4658], ["Ga", 0.6836, 0.2799, 0.4629], ["Ga", 0.4688, 0.489, 0.4564], ["Ga", 0.759, 0.788, 0.4629], ["As", 0.1368, 0.3811, 0.4186], ["Sb", 0.3737, 0.1275, 0.4243], ["As", 0.1123, 0.8823, 0.4105], ["Sb", 0.3748, 0.6356, 0.4083], ["As", 0.6017, 0.3866, 0.4081], ["Sb", 0.864, 0.1473, 0.4232], ["As", 0.6352, 0.8934, 0.4142], ["Sb", 0.8726, 0.6204, 0.4236], ["Ga", 0.0104, 0.2499, 0.3726], ["Ga", 0.2426, 0.0065, 0.3703], ["Ga", 0.0013, 0.7407, 0.37], ["Ga", 0.2398, 0.5007, 0.3675], ["Ga", 0.4984, 0.2403, 0.3685], ["Ga", 0.7523, 0.015, 0.3693], ["Ga", 0.5211, 0.761, 0.3683], ["Ga", 0.7445, 0.5054, 0.37], ["As", 0.125, 0.125, 0.3229], ["Sb", 0.375, 0.375, 0.3229], ["As", 0.125, 0.625, 0.3229], ["Sb", 0.375, 0.875, 0.3229], ["As", 0.625, 0.125, 0.3229], ["Sb", 0.875, 0.375, 0.3229], ["As", 0.625, 0.625, 0.3229], ["Sb", 0.875, 0.875, 0.3229], ["Ga", 0.0087, 0.0, 0.2767], ["Ga", 0.2413, 0.25, 0.2767], ["Ga", 0.0087, 0.5, 0.2767], ["Ga", 0.2413, 0.75, 0.2767], ["Ga", 0.5087, 0.0, 0.2767], ["Ga", 0.7413, 0.25, 0.2767], ["Ga", 0.5087, 0.5, 0.2767], ["Ga", 0.7413, 0.75, 0.2767], ["As", 0.125, 0.375, 0.2306], ["Sb", 0.375, 0.125, 0.2306], ["As", 0.125, 0.875, 0.2306], ["Sb", 0.375, 0.625, 0.2306], ["As", 0.625, 0.375, 0.2306], ["Sb", 0.875, 0.125, 0.2306], ["As", 0.625, 0.875, 0.2306], ["Sb", 0.875, 0.625, 0.2306], ["Ga", 0.0087, 0.25, 0.1845], ["Ga", 0.2413, 0.0, 0.1845], ["Ga", 0.0087, 0.75, 0.1845], ["Ga", 0.2413, 0.5, 0.1845], ["Ga", 0.5087, 0.25, 0.1845], ["Ga", 0.7413, 0.0, 0.1845], ["Ga", 0.5087, 0.75, 0.1845], ["Ga", 0.7413, 0.5, 0.1845], ["As", 0.125, 0.125, 0.1384], ["Sb", 0.375, 0.375, 0.1384], ["As", 0.125, 0.625, 0.1384], ["Sb", 0.375, 0.875, 0.1384], ["As", 0.625, 0.125, 0.1384], ["Sb", 0.875, 0.375, 0.1384], ["As", 0.625, 0.625, 0.1384], ["Sb", 0.875, 0.875, 0.1384], ["Ga", 0.0007, 0.009, 0.0917], ["Ga", 0.2575, 0.2323, 0.0928], ["Ga", 0.0106, 0.4976, 0.0922], ["Ga", 0.2403, 0.7502, 0.0924], ["Ga", 0.5075, 0.9995, 0.0901], ["Ga", 0.7413, 0.2486, 0.0905], ["Ga", 0.5098, 0.5012, 0.0929], ["Ga", 0.7494, 0.7382, 0.0923], ["As", 0.1325, 0.3581, 0.0535], ["Sb", 0.3863, 0.1216, 0.0372], ["As", 0.1169, 0.8745, 0.0503], ["Sb", 0.3761, 0.6238, 0.0446], ["As", 0.6208, 0.3766, 0.0466], ["Sb", 0.8752, 0.1336, 0.0394], ["As", 0.6224, 0.8533, 0.0477], ["Sb", 0.8797, 0.6158, 0.0418], ["Ga", 0.0551, 0.2361, 0.9984], ["Ga", 0.2203, 0.9977, 0.0026], ["Ga", 0.9896, 0.7758, 0.0004], ["Ga", 0.2607, 0.4595, 0.0086], ["Ga", 0.4922, 0.2933, 0.9928], ["Ga", 0.7577, 0.9601, 0.0079], ["Ga", 0.5383, 0.7121, 0.9962], ["Ga", 0.7299, 0.4949, 0.9975], ["O", 0.1306, 0.4412, 0.8731], ["O", 0.108, 0.8115, 0.7196], ["Tm", 0.0254, 0.7001, 0.6657], ["Tm", 0.2285, 0.2259, 0.5875], ["Tm", 0.482, 0.7631, 0.5161], ["O", 0.3483, 0.3636, 0.596], ["O", 0.7327, 0.8219, 0.6011], ["La", 0.8896, 0.7701, 0.5614], ["O", 0.1974, 0.6404, 0.671], ["Tm", 0.6244, 0.9409, 0.5689], ["O", 0.2699, 0.903, 0.9606], ["O", 0.2014, 0.9198, 0.6535], ["O", 0.052, 0.1529, 0.5831], ["Tm", 0.6852, 0.5572, 0.5281], ["O", 0.8393, 0.3839, 0.8645], ["O", 0.4892, 0.759, 0.9431], ["O", 0.9495, 0.6275, 0.879], ["O", 0.2979, 0.9581, 0.8435], ["Tm", 0.2711, 0.0052, 0.9054], ["O", 0.5898, 0.5362, 0.5846], ["La", 0.9879, 0.5076, 0.9312], ["O", 0.8775, 0.1507, 0.9162], ["Tm", 0.9518, 0.9975, 0.8248], ["O", 0.522, 0.9413, 0.5104], ["Tm", 0.0358, 0.3389, 0.8237], ["Tm", 0.4147, 0.5613, 0.7112], ["O", 0.769, 0.9996, 0.8035], ["O", 0.6806, 0.6279, 0.8546], ["O", 0.1005, 0.838, 0.5539], ["O", 0.7672, 0.0563, 0.6891], ["O", 0.1256, 0.6615, 0.4736], ["O", 0.9404, 0.5902, 0.7119], ["Tm", 0.2348, 0.1189, 0.815], ["O", 0.0491, 0.7265, 0.9504], ["O", 0.6599, 0.1918, 0.7726], ["O", 0.4374, 0.6484, 0.8389], ["O", 0.8874, 0.7995, 0.7073], ["Tm", 0.2085, 0.9451, 0.5211], ["O", 0.6802, 0.7404, 0.5098], ["Tm", 0.0614, 0.1594, 0.9086], ["Tm", 0.9044, 0.4205, 0.7366], ["Tm", 0.2783, 0.7908, 0.6945], ["O", 0.0655, 0.031, 0.4963], ["Tm", 0.6484, 0.1275, 0.6462], ["O", 0.533, 0.1857, 0.6918], ["O", 0.623, 0.5934, 0.9745], ["Tm", 0.5531, 0.9251, 0.9236], ["Tm", 0.5922, 0.0705, 0.8167], ["O", 0.5361, 0.4375, 0.6821], ["Tm", 0.7275, 0.3244, 0.8137], ["O", 0.0612, 0.6086, 0.5999], ["O", 0.1735, 0.5141, 0.965], ["Tm", 0.2157, 0.3665, 0.7322], ["Tm", 0.4182, 0.8346, 0.8135], ["Tm", 0.4277, 0.3082, 0.6543], ["O", 0.7544, 0.4824, 0.7778], ["O", 0.7464, 0.0714, 0.589], ["O", 0.9604, 0.8428, 0.6253], ["O", 0.2075, 0.243, 0.5184], ["O", 0.2987, 0.7937, 0.5018], ["Tm", 0.7249, 0.8218, 0.8289], ["O", 0.3377, 0.5586, 0.91], ["O", 0.3649, 0.7594, 0.7541], ["Tm", 0.7585, 0.6641, 0.7162], ["O", 0.1071, 0.3615, 0.6107], ["O", 0.0632, 0.3123, 0.9475], ["Tm", 0.4076, 0.0917, 0.7304], ["O", 0.6643, 0.8052, 0.6839], ["O", 0.5779, 0.6232, 0.7329], ["Tm", 0.7539, 0.2813, 0.9151], ["O", 0.6347, 0.149, 0.4889], ["Tm", 0.0347, 0.1969, 0.5198], ["Tm", 0.1607, 0.6608, 0.5423], ["Tm", 0.8719, 0.9739, 0.9274], ["O", 0.3842, 0.3937, 0.4907], ["Tm", 0.3869, 0.3477, 0.8031], ["Tm", 0.5935, 0.3255, 0.7312], ["Tm", 0.0804, 0.9778, 0.6107], ["O", 0.5861, 0.7808, 0.7895], ["O", 0.8213, 0.7079, 0.7876], ["O", 0.9093, 0.3143, 0.531], ["La", 0.7418, 0.2466, 0.5584], ["O", 0.8733, 0.8724, 0.4885], ["O", 0.0187, 0.0779, 0.6636], ["Tm", 0.4665, 0.2199, 0.8897], ["O", 0.4063, 0.9409, 0.6923], ["Tm", 0.5841, 0.5924, 0.7971], ["Tm", 0.2508, 0.3808, 0.918], ["Tm", 0.9907, 0.2538, 0.6461], ["Tm", 0.9655, 0.4555, 0.5724], ["O", 0.3845, 0.283, 0.7379], ["Tm", 0.698, 0.4293, 0.6438], ["O", 0.5338, 0.0186, 0.6158], ["O", 0.6057, 0.2853, 0.6142], ["O", 0.8831, 0.8817, 0.9855], ["O", 0.1247, 0.1051, 0.9768], ["O", 0.6782, 0.3837, 0.5062], ["Tm", 0.8177, 0.1162, 0.7489], ["O", 0.4909, 0.9775, 0.7724], ["O", 0.8453, 0.584, 0.5545], ["O", 0.2505, 0.0311, 0.5754], ["O", 0.508, 0.7928, 0.5776], ["O", 0.4205, 0.171, 0.8234], ["O", 0.974, 0.031, 0.7605], ["Tm", 0.2698, 0.5755, 0.8477], ["O", 0.0555, 0.9751, 0.9014], ["O", 0.0569, 0.1507, 0.841], ["La", 0.5311, 0.5786, 0.9025], ["O", 0.5099, 0.5793, 0.5019], ["O", 0.198, 0.2978, 0.7962], ["Tm", 0.5248, 0.8209, 0.7259], ["O", 0.0275, 0.8367, 0.8154], ["O", 0.8035, 0.4243, 0.9545], ["O", 0.3128, 0.4973, 0.7703], ["O", 0.5722, 0.2859, 0.9432], ["O", 0.2344, 0.0716, 0.7507], ["O", 0.6997, 0.9845, 0.9539], ["O", 0.9947, 0.4945, 0.7924], ["O", 0.5553, 0.4039, 0.794], ["O", 0.7587, 0.3415, 0.7004], ["Tm", 0.0988, 0.9971, 0.7156], ["O", 0.6411, 0.217, 0.8636], ["Tm", 0.3604, 0.9983, 0.6305], ["Tm", 0.2178, 0.5072, 0.6251], ["O", 0.5783, 0.9152, 0.8591], ["O", 0.7351, 0.6002, 0.6549], ["Tm", 0.8089, 0.8975, 0.6608], ["O", 0.2481, 0.1875, 0.8961], ["O", 0.3574, 0.365, 0.9771], ["O", 0.3122, 0.1651, 0.6449], ["O", 0.0746, 0.4996, 0.5214], ["O", 0.2029, 0.72, 0.8767], ["Tm", 0.5944, 0.7032, 0.6294], ["La", 0.2526, 0.7032, 0.9477], ["O", 0.0456, 0.3332, 0.7041], ["O", 0.4406, 0.0561, 0.9179], ["O", 0.3908, 0.38, 0.8709], ["O", 0.8523, 0.3493, 0.6148], ["Tm", 0.8499, 0.5617, 0.83], ["O", 0.3036, 0.5858, 0.5701], ["O", 0.8854, 0.2729, 0.7825], ["Tm", 0.9875, 0.7362, 0.7614], ["Tm", 0.4321, 0.4727, 0.5542], ["Tm", 0.0332, 0.786, 0.8799], ["O", 0.4409, 0.7057, 0.6711], ["O", 0.8568, 0.8785, 0.8737], ["O", 0.3039, 0.4335, 0.6783]]}, "definitions": "The barrier for holes is the channel's valence edge less the insulator's, and that for electrons is the insulator's conduction edge less the channel's. By our own rule, the glass's valence edge passes over one filled level for every 20 anions, which in oxides usually puts it 0.2 to 0.7 eV under the highest, and with nitrogen can put it further. Its conduction edge passes over up to as many empty levels that are spread over fewer than ten atoms.", "run_times": ["r²SCAN and HSE06 on the channel's crystal in our DFT code (8 atoms): 91 s on 16 vCPUs (AMD EPYC).", "melt, quench and vibrations of the glass with PET-MAD, 6 runs (100 atoms): 745 to 1,384 s each on 4 vCPUs (AMD EPYC, Intel Xeon).", "r²SCAN relaxation of the glass in our DFT code, 6 runs (100 atoms): 175 to 673 s each on 16 vCPUs (AMD EPYC, Intel Xeon).", "levels of the glass in our DFT code, once with HSE06 and twice with dielectric-dependent PBE0, 6 runs (100 atoms): 272 to 358 s each on 16 vCPUs (AMD EPYC, Intel Xeon).", "melt and quench of the insulator on the channel with PET-MAD, 10 runs (235 atoms): 714 to 1,458 s each on 16 vCPUs (AMD EPYC, Intel Xeon).", "r²SCAN relaxation of the stack in our DFT code, 10 runs (235 atoms): 340 to 862 s each on 16 vCPUs (AMD EPYC, Intel Xeon)."]}